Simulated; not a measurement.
{"formula": "Mg5RhPt6", "space_group": "Immm", "property": "electric field gradients and quadrupole couplings", "method": {"name": "r²SCAN", "program": "dft", "known_error": "These runs use's own PAW data, which differ from the ground state's."}, "notes": ["The gradients are for atoms at rest. Vzz is the tensor's principal value of largest size. A coupling is the size of eQVzz/h, for the isotope's tabulated quadrupole moment Q (Stone, IAEA, INDC(NDS)-0833, 2021). A site's number counts its element's sites in the structure's order.", "Spin–orbit coupling is left out, which can move the gradients at and beside Pt. In our tests it moved some heavy elements' by next to nothing, and Bi's in Bi₂Se₃ by over half."], "caution": "Some of these results are doubtful; see the notes after them.", "values": {"sites": {"Mg1": {"Vzz_1e21_V_per_m2": 1.13, "asymmetry": 0.68, "isotope": "25Mg", "quadrupole_coupling_size_MHz": 5.42, "highest_NQR_line_MHz": 1.51}, "Mg2": {"Vzz_1e21_V_per_m2": 0.45, "asymmetry": 0.84, "isotope": "25Mg", "quadrupole_coupling_size_MHz": 2.19, "highest_NQR_line_MHz": 0.594}, "Mg3": {"Vzz_1e21_V_per_m2": -0.74, "asymmetry": 0.32, "isotope": "25Mg", "quadrupole_coupling_size_MHz": 3.57, "highest_NQR_line_MHz": 1.05}, "Rh": {"Vzz_1e21_V_per_m2": 1.29, "asymmetry": 0.7}, "Pt1": {"Vzz_1e21_V_per_m2": -14.8, "asymmetry": 0.55, "Vzz_axis": "along a"}, "Pt2": {"Vzz_1e21_V_per_m2": 19.4, "asymmetry": 0.34, "Vzz_axis": "at 41° to its shortest bond (to Mg)"}}}, "structure": {"cell": {"a": 4.065, "b": 7.452, "c": 12.113}, "sites": [["Mg", "2a", 0, 0, 0], ["Mg", "4i", 0, 0, 0.3462], ["Mg", "4j", 0.5, 0, 0.1703], ["Rh", "2d", 0.5, 0, 0.5], ["Pt", "4h", 0, 0.2591, 0.5], ["Pt", "8l", 0, 0.2454, 0.1663]], "relaxed_in": "r²SCAN", "starting_structure": "a calculated one from the Alexandria database"}, "ground_state": {"method": "r²SCAN", "program": "dft", "energy_above_hull_meV_per_atom": 40, "magnetic_order": "none"}, "notes_on_the_results": {"notes": ["By Löwdin's projections in the DFT code, Pt1's d orbitals hold 9.28 electrons, and dxy + dx²−y² − (dxz + dyz)/2 − dz² is +0.08, with z along the axis of Vzz; Pt2's d orbitals hold 9.31 electrons, and dxy + dx²−y² − (dxz + dyz)/2 − dz² is −0.11, with z along the axis of Vzz. These counts move charge from anions to cations, so they compare only between sites with like neighbours, and to about 0.03 electron. A positive imbalance makes Vzz more positive, but uneven p orbitals, which aren't counted, often outweigh it.", "The gradient at Pt1 and Pt2 is what is left of large parts that cancel.", "At Mg1, Mg2, Mg3 and Rh, a coarser mesh of k-points may change the gradient by up to a quarter, or by 0.04 × 10²¹ V/m² where it is small.", "We haven't compared a gradient at Pt1 and Pt2 with measurement, so the known error doesn't cover it.", "Where the asymmetry is near 1, Vzz's sign and axis say little."]}, "run_times": {"this_property": ["r²SCAN single point with electric field gradients (12 atoms, 1,080 k-points): 54 s on 4 vCPUs (Intel Xeon).", "r²SCAN single point with electric field gradients on a coarser k-mesh as a check (12 atoms, 540 k-points): 94 s on 4 vCPUs (Intel Xeon).", "r²SCAN single point (12 atoms, 540 k-points): 24 s on 16 vCPUs (Intel Xeon).", "Together these used 16 vCPU-minutes."]}}